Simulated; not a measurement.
{"formula": "Y8IrGa2", "space_group": "C2/m", "property": "optical response and colour of a metal", "method": {"name": "r²SCAN", "program": "dft", "known_error": "In our tests on 21 metals, its reflectance near 633 nm missed the measured one by 4 percentage points in the median, but by 19 to 28 in copper, TiN and AuAl₂, and in an earlier test by 38 in VN."}, "notes": ["The spectrum is that of independent particles, without local fields or spin–orbit coupling. The free electrons' damping isn't calculated, but taken as 0.1 eV. The transitions between bands are smeared by 0.1 eV, and their lifetimes, which would smooth peaks and dips, are left out.", "A reflectance is a flat surface's at normal incidence, and the colour is that of its mirror reflection in daylight. They and ε are means over polarisations. The film is free-standing and has that mean ε, and the sunlight is AM1.5G. The sphere is far smaller than the wavelength, and a value for a range is a mean over photon energy.", "The lowest plasmon is taken as the first energy at which ε₁ rises through zero with an ε₂ under 2, or under 5 if that zero is sharp. The strongest peak of energy loss can lie far higher. Over 8 eV ε₁ often grazes zero, so the plasmon can be many eV wide, and another zero could have counted. Its energy hasn't been tested against measurement."], "values": {"unscreened_plasma_energy_of_free_electrons_eV": 1.74, "least_unscreened_plasma_energy_over_polarisations_eV": 1.6, "polarisation_of_plasmon_and_onset": "in the direction in which the crystal conducts best", "lowest_plasmon_eV": 12.67, "interband_onset_eV": null, "reflectance_percent": {"450 nm": 48, "550 nm": 52, "633 nm": 54, "650 nm": 55}, "permittivity_at_633_nm": {"ε1": -1.4, "ε2": 19}, "interband_ε2": {"0.5 eV": 50, "0.75 eV": 43, "1 eV": 36, "1.25 eV": 27, "1.5 eV": 24, "2 eV": 18, "3 eV": 11, "5 eV": 6.0}, "plasmonic_quality_−ε1/ε2_at_633_nm": 0.07, "colour_CIELAB": {"L*": 77, "a*": 2, "b*": 5, "C*": 5}, "sunlight_absorbed_by_an_opaque_piece_percent": 45, "daylight_through_a_10_nm_film_percent": 29, "width_of_hyperbolic_range_eV": 0.0, "absorption_of_a_small_sphere_in_water_um2_per_um3": {"400 to 700 nm": 19, "700 to 1350 nm": 5.3}, "mean_interband_ε2_from_800_to_2500_nm": 35}, "structure": {"cell": {"a": 18.785, "b": 4.933, "c": 6.58, "beta": 104.09}, "sites": [["Y", "4i", 0.0878, 0, 0.4473], ["Y", "4i", 0.1539, 0, 0.9844], ["Y", "4i", 0.2882, 0, 0.6714], ["Y", "4i", 0.4728, 0, 0.2082], ["Ir", "2a", 0, 0, 0], ["Ga", "4i", 0.3158, 0, 0.2465]], "relaxed_in": "r²SCAN", "starting_structure": "a calculated one from the Alexandria database"}, "ground_state": {"method": "r²SCAN", "program": "dft", "energy_above_hull_meV_per_atom": 73, "magnetic_order": "none"}, "notes_on_the_results": {"notes": ["The free electrons' plasma energy is 1.74 eV (1.9 at 34° from a, 1.7 along b and 1.6 at 20° from c). The plasmon is given for light polarised in the direction in which the crystal conducts best. That polarisation's ε₁ first rises through zero at 0.24 eV, but with an ε₂ of 105 that is too damped to count as a plasmon. The lowest zero that is sharp, or has little loss, is the plasmon at 12.67 eV.", "For light polarised in the direction in which the crystal conducts best, the ε₂ of the transitions between bands is already over 1 at 0.3 eV, the lowest energy that is looked at, so no onset is given. A clear window, in which it stays under 1 just above the plasmon, is looked for only where the plasmon lies under 5 eV.", "At 633 nm, by axis, ε is −5.2 + 18i at 23° from c, −0.36 + 18i at 37° from a and 1.4 + 20i along b. Depending on the polarisation, the reflectance runs from 52 to 58%, a contrast of 6 points.", "The absorption of a small sphere of it in water has no strong, clear peak between 0.5 and 5 eV, but rises to 81 μm² per μm³ by 5 eV. The sphere's plasmon needs ε₁ near −3.5 and a small ε₂.", "From 0.84 eV to 2.08 eV, ε₁ is negative for one polarisation and positive for another, and that is the widest of several such stretches. But to count as hyperbolic it has to be larger in size than ε₂ in both, and no such range is 0.05 eV wide. Within that stretch it comes nearest at 1.07 eV, where ε is −5.1 + 32i nearly perpendicular to the bc plane and 5.4 + 33i along b."]}, "run_times": {"this_property": ["r²SCAN single point with independent-particle optics (11 atoms, 240 k-points, 120-point k-mesh for the optics, 192 bands, k·p interpolation between the k-points): 42 s on 16 vCPUs (AMD EPYC)."]}}